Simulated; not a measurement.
{"material": "amorphous SiO₂/largely crystalline HfO₂ with an oxide layer of 50% Ba and 50% Sr", "family": "dipole layers between amorphous silica and largely crystalline hafnia", "design": {"dopant": "Ba", "codopant": "Sr", "share": 50}, "added_cations_1e14_per_cm2": {"Ba": 3.63, "Sr": 3.63}, "method": "Learned potentials made this structure. NEP89 quenched the two films, and PET-MAD relaxed them, and then, with every mass set to 25 u, melted the middle of the stack at 5000 K, held it at 3200 K for 4.5 ps, cooled it to 1400 K in 9 ps and then to 100 K, and relaxed it. r²SCAN at 500 eV (PAW, Γ point, dipole correction) then relaxed it for up to 12 steps, towards 0.12 eV/Å. Atoms tagged 0 stayed where the potentials put them, and those tagged 2 moved as one body. The undoped stacks' and crystalline oxides' values were calculated beforehand in the DFT code, with the same PAW files. A threshold shift is the vacuum step of a blank, which is the same stack with a layer of HfO₂, less this stack's.", "check_against_measurements": "This method missed its check: for six elements, differences between mean shifts were 0.32 V off, where 0.25 was allowed and predicting no change gives 0.44. That supports a large change's direction, and not its size. The other quantities are unchecked. No measured shift was compared for Ba. Measured with Sr alone, in other stacks: the most negative of five caps of unknown dose (Kirsch et al., Applied Physics Letters, 2008), whose shifts were 0.25 to 0.6 V in size (Sivasubramani et al., VLSI Symposium 2007).", "limits": "There is no silicon channel, gate metal or fixed charge, and the layer was put at the interface by hand. The potentials have no explicit long-range electrostatics. PET-MAD's energies favour large dipoles more than r²SCAN's do, so it probably exaggerates differences between layers. The slab's free faces can set its gap. The melt's height is fixed by an assumed volume for each oxide, which the added thickness mostly repeats.", "note": "This is one small glass. Its step scatters from glass to glass by 0.6 to 1.2 V, depending on the layer, so only the mean of many is a prediction. A state's shares are as the DFT code divides it among the atoms, and another division would give other shares.", "zero_of_the_shifts": "The blank only adds HfO₂ to HfO₂, which should shift nothing, yet its vacuum step lies 0.26 ± 0.05 V from that of the stack with no layer, for an unknown cause. So the zero of these shifts is unsure by about that much, and those from the blank were mostly more negative than the measured ones.", "threshold_shift_of_all_cells_V": {"mean": -1.174, "standard_error": 0.09, "cells": 127, "mean_from_the_stack_with_no_layer": -0.912}, "r2SCAN": {"vacuum_step_hafnia_less_silica_eV": -0.084, "slab_gap_eV": 3.351, "highest_filled_state_shares": {"O": 0.85, "Si": 0.0, "Hf": 0.0, "Sr": 0.03, "Ba": 0.11}, "lowest_empty_state_shares": {"O": 0.57, "Si": 0.05, "Hf": 0.26, "Sr": 0.07, "Ba": 0.04}, "threshold_shift_V": -1.822, "largest_force_left_eV_per_angstrom": 0.098, "dopants": {"Ba": {"effective_coordination_number": 5.04, "oxygen_bond_angstrom": 2.671, "share_of_its_oxygens_on_Si": 0.64, "share_of_its_oxygens_on_Hf": 0.41}, "Sr": {"effective_coordination_number": 5.48, "oxygen_bond_angstrom": 2.529, "share_of_its_oxygens_on_Si": 0.3, "share_of_its_oxygens_on_Hf": 0.7}}, "Si_O_Si_bridges": 44, "oxygens_on_one_Si": 8, "O_O_bonds": 0}, "structure_from_the_learned_potentials": {"cell_angstrom": [10.5, 10.5, 30.0], "elements": "O O O O O Si O Si O O O O Si O Si O Si O Si O O O O Si O Si Si Si O Si O O O Si O Si Si O Si Si O O Si O O Si O Si O O O O O O O Si Si O O O O Si O O O O O O Si O O Si O Hf O O O O Hf Hf O O Hf O O Hf O O Hf O Hf O O O O O Hf O Hf O O O O O O O Hf O O O Hf Hf Hf O O Hf O Hf Hf O O O Hf Hf Hf O O O O O O Hf Hf Hf O O Hf O O O O O O Hf O O Sr O Sr O Ba Sr O O O Sr O Ba Ba Ba", "tags": "0001011101010110011000000001011011100000001011011100110001011111101111011222212112112211212122221211222212212112211212122211112221121112111112121111111111111111", "positions_angstrom": [[1.98, 3.914, 8.183], [7.871, 2.614, 8.301], [5.545, 5.747, 6.805], [7.43, 9.766, 9.658], [4.013, 0.08, 6.225], [1.43, 1.517, 12.346], [2.09, 5.506, 12.531], [0.974, 4.549, 11.862], [9.98, 6.447, 5.423], [9.44, 9.5, 11.34], [4.756, 4.007, 8.573], [7.231, 10.44, 12.24], [0.583, 4.335, 8.913], [5.76, 9.847, 14.454], [4.115, 8.806, 11.335], [0.914, 9.46, 9.163], [7.845, 2.907, 6.686], [1.271, 2.996, 11.685], [2.176, 10.288, 9.724], [8.814, 4.104, 6.165], [8.344, 1.584, 5.851], [6.611, 7.559, 8.482], [1.002, 4.284, 5.769], [5.262, 9.753, 6.841], [1.362, 9.98, 6.649], [8.335, 0.04, 6.373], [10.143, 5.045, 6.264], [8.226, 10.424, 10.947], [5.351, 8.254, 6.218], [7.328, 4.788, 11.368], [0.382, 0.96, 13.375], [2.798, 0.661, 8.477], [9.061, 5.143, 15.162], [6.54, 0.48, 13.605], [2.942, 1.65, 13.054], [9.176, 7.733, 6.062], [5.084, 4.227, 7.003], [10.095, 8.07, 7.358], [2.203, 3.553, 6.595], [0.196, 9.522, 7.714], [6.27, 3.27, 6.435], [4.989, 9.603, 8.428], [4.272, 1.414, 12.141], [9.394, 0.018, 7.628], [8.597, 1.451, 10.556], [4.724, 3.803, 10.209], [2.123, 1.965, 6.29], [3.672, 5.857, 12.221], [5.512, 1.702, 13.167], [6.164, 3.757, 10.909], [6.756, 10.362, 6.712], [8.835, 9.25, 5.444], [5.532, 8.393, 10.727], [3.691, 7.53, 12.23], [10.26, 2.956, 9.085], [2.582, 0.539, 6.877], [6.294, 7.138, 6.935], [4.311, 10.296, 11.944], [7.734, 7.048, 6.254], [3.912, 5.098, 10.782], [8.575, 4.118, 10.492], [9.046, 5.463, 13.611], [7.695, 4.698, 12.963], [10.241, 4.634, 12.853], [1.729, 0.624, 11.002], [10.331, 5.324, 7.866], [3.05, 9.012, 10.163], [0.754, 5.135, 10.321], [8.76, 2.754, 9.646], [4.168, 2.335, 10.79], [3.7, 4.014, 6.187], [6.138, 8.858, 9.336], [8.17, 8.531, 15.689], [1.824, 7.469, 23.049], [5.321, 0.786, 24.577], [0.073, 1.099, 22.75], [5.32, 3.593, 24.515], [3.561, 2.436, 18.615], [8.824, 2.219, 23.044], [5.381, 1.6, 19.088], [1.872, 7.588, 20.928], [1.821, 0.786, 24.572], [3.96, 9.65, 17.556], [6.735, 0.17, 19.667], [5.325, 8.846, 24.523], [5.324, 7.47, 23.053], [3.6, 5.711, 17.98], [5.332, 0.633, 17.152], [3.574, 10.134, 24.148], [8.394, 0.541, 17.258], [0.075, 10.136, 24.146], [7.116, 2.67, 18.779], [3.573, 1.1, 22.757], [8.824, 6.033, 24.574], [5.318, 6.032, 24.576], [7.077, 8.878, 22.571], [1.949, 1.29, 19.074], [0.073, 6.352, 22.754], [7.009, 9.966, 16.234], [5.269, 8.076, 20.85], [1.822, 6.032, 24.57], [3.573, 6.353, 22.754], [1.82, 3.593, 24.509], [7.072, 6.354, 22.761], [8.926, 4.741, 19.84], [3.566, 3.622, 22.559], [0.07, 4.882, 24.139], [4.044, 0.0, 19.442], [0.073, 8.873, 22.568], [1.287, 4.962, 19.695], [0.008, 3.605, 20.376], [3.569, 4.883, 24.14], [5.322, 2.218, 23.047], [8.786, 2.371, 20.916], [0.148, 7.785, 18.753], [7.074, 10.136, 24.152], [5.44, 2.563, 20.863], [1.822, 2.218, 23.041], [7.216, 8.794, 20.354], [1.826, 8.844, 24.518], [8.822, 3.594, 24.513], [0.068, 3.624, 22.556], [1.74, 6.521, 18.514], [5.495, 6.572, 18.076], [8.576, 1.169, 19.106], [7.067, 7.828, 18.681], [7.071, 3.627, 22.561], [7.073, 1.104, 22.763], [8.825, 8.845, 24.526], [2.365, 0.253, 17.194], [5.264, 8.402, 16.716], [7.071, 4.883, 24.145], [7.188, 3.956, 20.384], [3.39, 8.906, 20.536], [1.707, 3.077, 15.586], [8.828, 0.787, 24.574], [0.045, 8.706, 20.431], [1.75, 2.402, 20.831], [8.817, 7.661, 20.996], [9.099, 10.021, 20.063], [1.611, 10.113, 20.175], [3.582, 8.876, 22.567], [3.246, 8.123, 18.67], [8.824, 7.472, 23.054], [9.103, 7.004, 13.151], [4.54, 5.375, 13.436], [9.555, 9.345, 13.773], [6.444, 5.815, 16.671], [3.454, 1.728, 15.535], [0.03, 2.099, 18.827], [6.334, 6.982, 14.352], [8.93, 6.615, 17.208], [7.706, 0.831, 14.678], [0.902, 6.165, 16.86], [5.898, 5.26, 19.677], [3.617, 4.316, 20.227], [7.153, 6.284, 10.955], [9.834, 2.604, 15.517], [9.301, 7.209, 10.31], [2.609, 5.239, 15.389]]}, "structure_after_r2SCAN": {"cell_angstrom": [10.5, 10.5, 30.0], "elements": "O O O O O Si O Si O O O O Si O Si O Si O Si O O O O Si O Si Si Si O Si O O O Si O Si Si O Si Si O O Si O O Si O Si O O O O O O O Si Si O O O O Si O O O O O O Si O O Si O Hf O O O O Hf Hf O O Hf O O Hf O O Hf O Hf O O O O O Hf O Hf O O O O O O O Hf O O O Hf Hf Hf O O Hf O Hf Hf O O O Hf Hf Hf O O O O O O Hf Hf Hf O O Hf O O O O O O Hf O O Sr O Sr O Ba Sr O O O Sr O Ba Ba Ba", "tags": "0001011101010110011000000001011011100000001011011100110001011111101111011222212112112211212122221211222212212112211212122211112221121112111112121111111111111111", "positions_angstrom": [[1.98, 3.914, 8.183], [7.871, 2.614, 8.301], [5.545, 5.747, 6.805], [7.451, 9.765, 9.668], [4.013, 0.08, 6.225], [1.531, 1.641, 12.344], [2.065, 5.727, 12.45], [0.993, 4.663, 11.87], [9.98, 6.447, 5.423], [9.523, 9.679, 11.337], [4.756, 4.007, 8.573], [7.227, 10.437, 12.222], [0.583, 4.335, 8.913], [5.788, 10.134, 14.435], [4.137, 8.898, 11.344], [0.914, 9.46, 9.163], [7.845, 2.907, 6.686], [1.386, 3.134, 11.722], [2.155, 10.332, 9.742], [8.814, 4.104, 6.165], [8.344, 1.584, 5.851], [6.611, 7.559, 8.482], [1.002, 4.284, 5.769], [5.262, 9.753, 6.841], [1.362, 9.98, 6.649], [8.335, 0.04, 6.373], [10.143, 5.045, 6.264], [8.229, 10.482, 10.944], [5.351, 8.254, 6.218], [7.409, 4.987, 11.303], [0.477, 1.125, 13.382], [2.798, 0.661, 8.477], [9.064, 5.385, 15.145], [6.645, 0.675, 13.564], [3.051, 1.736, 13.027], [9.176, 7.733, 6.062], [5.084, 4.227, 7.003], [10.095, 8.07, 7.358], [2.203, 3.553, 6.595], [0.196, 9.522, 7.714], [6.27, 3.27, 6.435], [4.989, 9.603, 8.428], [4.368, 1.523, 12.089], [9.394, 0.018, 7.628], [8.505, 1.53, 10.57], [4.744, 3.936, 10.208], [2.123, 1.965, 6.29], [3.677, 5.962, 12.205], [5.646, 1.888, 13.02], [6.173, 4.026, 10.902], [6.756, 10.362, 6.712], [8.835, 9.25, 5.444], [5.507, 8.395, 10.707], [3.754, 7.65, 12.312], [10.26, 2.956, 9.085], [2.582, 0.539, 6.877], [6.294, 7.138, 6.935], [4.39, 10.413, 11.849], [7.734, 7.048, 6.254], [3.902, 5.236, 10.745], [8.593, 4.176, 10.472], [9.081, 5.677, 13.59], [7.713, 4.972, 12.913], [10.231, 4.763, 12.826], [1.746, 0.743, 10.98], [10.331, 5.324, 7.866], [2.997, 9.05, 10.235], [0.768, 5.161, 10.297], [8.75, 2.803, 9.648], [4.231, 2.461, 10.756], [3.7, 4.014, 6.187], [6.16, 8.856, 9.335], [8.085, 8.836, 15.566], [1.682, 8.347, 22.744], [5.179, 1.664, 24.272], [-0.069, 1.977, 22.445], [5.178, 4.471, 24.21], [3.471, 3.284, 18.258], [8.682, 3.096, 22.739], [5.264, 2.405, 18.767], [1.713, 8.453, 20.625], [1.679, 1.664, 24.267], [3.774, 10.467, 17.216], [6.584, 1.042, 19.487], [5.183, 9.724, 24.218], [5.183, 8.348, 22.748], [3.47, 6.588, 17.833], [5.271, 1.301, 16.896], [3.432, 11.012, 23.843], [8.3, 1.015, 17.155], [-0.067, 11.014, 23.841], [6.992, 3.471, 18.447], [3.431, 1.978, 22.452], [8.682, 6.911, 24.269], [5.177, 6.91, 24.272], [6.936, 9.756, 22.267], [1.844, 2.127, 18.755], [-0.069, 7.23, 22.45], [6.962, 10.222, 16.282], [5.127, 8.935, 20.483], [1.68, 6.91, 24.265], [3.431, 7.231, 22.449], [1.678, 4.471, 24.204], [6.931, 7.232, 22.456], [8.792, 5.531, 19.43], [3.425, 4.5, 22.254], [-0.071, 5.76, 23.834], [3.86, 0.861, 19.113], [-0.069, 9.751, 22.264], [1.134, 5.808, 19.413], [-0.12, 4.427, 20.064], [3.428, 5.761, 23.836], [5.18, 3.096, 22.743], [8.652, 3.241, 20.62], [-0.063, 8.617, 18.491], [6.933, 11.014, 23.848], [5.311, 3.418, 20.532], [1.68, 3.096, 22.736], [7.073, 9.666, 20.065], [1.685, 9.722, 24.213], [8.68, 4.472, 24.208], [-0.074, 4.502, 22.251], [1.577, 7.422, 18.304], [5.356, 7.374, 17.869], [8.443, 1.972, 18.83], [6.932, 8.917, 18.218], [6.93, 4.505, 22.257], [6.932, 1.981, 22.458], [8.683, 9.723, 24.221], [2.215, 1.128, 16.874], [4.98, 9.018, 16.547], [6.93, 5.761, 23.84], [7.062, 4.751, 20.085], [3.224, 9.785, 20.228], [1.774, 3.795, 15.24], [8.686, 1.665, 24.269], [-0.12, 9.578, 20.144], [1.632, 3.263, 20.5], [8.648, 8.5, 20.678], [8.929, 10.908, 19.929], [1.444, 10.983, 19.88], [3.44, 9.754, 22.262], [2.966, 9.037, 18.379], [8.683, 8.35, 22.749], [9.231, 7.206, 13.116], [4.52, 5.429, 13.42], [9.6, 9.594, 13.806], [6.285, 6.455, 16.542], [3.701, 2.709, 15.299], [-0.102, 2.903, 18.502], [6.347, 7.329, 14.142], [8.849, 7.013, 17.11], [7.847, 1.057, 14.547], [0.818, 7.074, 16.607], [5.817, 6.151, 19.498], [3.48, 5.131, 19.933], [7.364, 6.473, 10.827], [10.005, 2.856, 15.352], [9.567, 7.382, 10.388], [2.511, 6.019, 15.271]]}, "run_times": ["melt and quench of 2 cells with the learned potential PET-MAD, 64 runs (160 atoms): 2,020 to 5,320 s each on 4 vCPUs (AMD EPYC, Intel Xeon).", "r²SCAN relaxation, 127 runs (160 atoms): 115 to 1,219 s each on 16 vCPUs (AMD EPYC, Intel Xeon).", "HSE06 single point, 4 runs (160 atoms): 393 to 486 s each on 16 vCPUs (AMD EPYC)."]}